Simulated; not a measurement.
{"material": "amorphous SiO₂/largely crystalline HfO₂ with an oxide layer of Tm", "family": "dipole layers between amorphous silica and largely crystalline hafnia", "design": {"dopant": "Tm", "codopant": null, "share": 50}, "added_cations_1e14_per_cm2": {"Tm": 7.26}, "method": "Learned potentials made this structure. NEP89 quenched the two films, and PET-MAD relaxed them, and then, with every mass set to 25 u, melted the middle of the stack at 5000 K, held it at 3200 K for 4.5 ps, cooled it to 1400 K in 9 ps and then to 100 K, and relaxed it. r²SCAN in our DFT code at 500 eV (PAW, Γ point, dipole correction) then relaxed it for up to 12 steps, towards 0.12 eV/Å. Atoms tagged 0 stayed where the potentials put them, and those tagged 2 moved as one body. The undoped stacks' and crystalline oxides' values were calculated beforehand in our DFT code, with the same PAW files. A threshold shift is the vacuum step of a blank, which is the same stack with a layer of HfO₂, less this stack's. The learned potential is poor for open 4f shells, so it melted Lu in place of Tm, and only the DFT relaxation tells the two apart. There Tm is trivalent, with its 4f electrons held in the core, so their levels are left out of the gap.", "check_against_measurements": "This method missed its check: for six elements, differences between mean shifts were 0.32 V off, where 0.25 was allowed and predicting no change gives 0.44. That supports a large change's direction, and not its size. The other quantities are unchecked. No measured shift was compared for Tm.", "limits": "There is no silicon channel, gate metal or fixed charge, and the layer was put at the interface by hand. The potentials have no explicit long-range electrostatics. PET-MAD's energies favour large dipoles more than r²SCAN's do, so it probably exaggerates differences between layers. The slab's free faces can set its gap. The melt's height is fixed by an assumed volume for each oxide, which the added thickness mostly repeats.", "note": "This is one small glass. Its step scatters from glass to glass by 0.6 to 1.2 V, depending on the layer, so only the mean of many is a prediction. A state's shares are as our DFT code divides it among the atoms, and another division would give other shares.", "caution": "Some of these results are doubtful; see the notes after them.", "zero_of_the_shifts": "The blank only adds HfO₂ to HfO₂, which should shift nothing, yet its vacuum step lies 0.26 ± 0.05 V from that of the stack with no layer, for an unknown cause. So the zero of these shifts is unsure by about that much, and those from the blank were mostly more negative than the measured ones.", "threshold_shift_of_all_cells_V": {"mean": -0.266, "standard_error": 0.083, "cells": 126, "mean_from_the_stack_with_no_layer": -0.01}, "r2SCAN": {"vacuum_step_hafnia_less_silica_eV": -1.487, "slab_gap_eV": 3.901, "highest_filled_state_shares": {"O": 0.95, "Si": 0.04, "Hf": 0.0, "Tm": 0.01}, "lowest_empty_state_shares": {"O": 0.39, "Si": 0.0, "Hf": 0.6, "Tm": 0.0}, "threshold_shift_V": -0.102, "largest_force_left_eV_per_angstrom": 0.699, "dopants": {"Tm": {"effective_coordination_number": 5.3, "oxygen_bond_angstrom": 2.199, "share_of_its_oxygens_on_Si": 0.5, "share_of_its_oxygens_on_Hf": 0.53}}, "Si_O_Si_bridges": 40, "oxygens_on_one_Si": 16, "O_O_bonds": 0}, "structure_from_the_learned_potentials": {"cell_angstrom": [10.5, 10.5, 29.0], "elements": "O Si O O Si O O O O O O O Si Si O O Si Si O O Si O O O O O O Si Si O Si Si O Si Si Si O Si O O O Si Si O O O O O Si Si O O Si Si O O O O O O Si O O O O Si O O O O Si O O O O Hf O O Hf O O O O O O O Hf O O O O O O Hf O O O O Hf O O O Hf Hf O O Hf Hf O O O O O O O O Hf O Hf O Hf Hf O Hf O Hf O Hf O Hf Hf O Hf O O Hf O Hf Hf O O Hf O Hf O O Tm Tm Tm Tm O O Tm O O O O Tm O Tm O Tm O O", "tags": "11101010001001110000010010011111101100010101111100010010000101001011001012222211221111222121212211221211112221111112122212222121211121212221121111111111111111111111", "positions_angstrom": [[2.506, 5.42, 10.504], [4.173, 8.384, 12.009], [0.482, 4.038, 12.271], [10.174, 3.996, 5.234], [4.84, 2.249, 11.097], [6.128, 1.006, 5.712], [5.361, 1.223, 9.983], [4.032, 7.667, 8.336], [0.287, 7.834, 7.55], [8.171, 8.088, 7.9], [2.41, 0.201, 16.335], [9.475, 1.37, 5.626], [5.433, 10.312, 6.607], [3.67, 4.646, 9.629], [9.692, 8.647, 9.891], [8.84, 3.063, 11.694], [9.619, 8.668, 8.3], [2.504, 10.096, 6.868], [2.319, 4.42, 5.613], [2.261, 8.677, 6.066], [0.765, 8.012, 6.006], [7.017, 6.989, 10.0], [1.303, 0.606, 6.495], [10.314, 9.224, 5.395], [7.476, 0.888, 12.358], [5.412, 8.695, 6.289], [7.575, 3.194, 5.536], [2.08, 6.052, 12.006], [5.39, 9.961, 14.425], [5.073, 5.354, 10.198], [8.305, 10.488, 13.424], [7.593, 2.106, 11.333], [10.285, 3.97, 9.75], [4.936, 7.294, 7.032], [6.172, 6.183, 11.097], [10.402, 3.086, 11.101], [6.409, 2.52, 7.839], [6.594, 1.3, 8.9], [6.242, 6.45, 7.479], [0.827, 1.802, 11.232], [8.523, 5.543, 8.458], [0.034, 0.719, 18.548], [10.264, 0.127, 6.279], [7.896, 1.526, 9.824], [3.697, 3.198, 10.38], [5.032, 8.837, 15.516], [7.194, 5.67, 12.267], [9.413, 9.528, 12.846], [9.132, 2.937, 5.943], [0.816, 5.0, 5.867], [6.099, 10.469, 8.089], [1.833, 8.008, 10.107], [6.217, 2.586, 6.214], [9.75, 4.507, 8.332], [0.515, 6.542, 12.194], [9.269, 3.171, 7.547], [0.504, 5.069, 7.465], [4.152, 6.164, 6.155], [0.719, 6.55, 5.302], [5.444, 7.319, 12.097], [3.755, 4.588, 6.386], [4.54, 9.508, 13.106], [2.544, 9.824, 8.46], [3.454, 4.271, 7.949], [4.129, 9.026, 10.546], [7.463, 6.754, 8.472], [4.093, 1.747, 12.389], [9.291, 5.981, 17.948], [3.888, 0.28, 6.466], [4.923, 3.544, 5.887], [3.081, 8.58, 9.343], [9.679, 10.195, 7.742], [1.002, 2.047, 18.827], [2.838, 2.372, 21.746], [0.112, 2.364, 21.94], [4.242, 7.614, 22.236], [2.87, 0.615, 23.696], [8.122, 0.616, 23.697], [8.415, 5.572, 16.066], [1.618, 7.328, 19.344], [0.106, 5.86, 21.945], [8.116, 4.115, 23.711], [3.507, 6.882, 15.848], [1.745, 4.346, 19.53], [3.735, 8.794, 17.818], [8.72, 6.667, 14.37], [9.489, 4.111, 22.236], [2.866, 4.112, 23.706], [0.432, 0.609, 23.755], [0.992, 4.639, 16.716], [2.83, 5.858, 21.748], [9.384, 0.794, 19.763], [8.08, 5.858, 21.75], [7.975, 5.77, 19.665], [8.089, 2.374, 21.75], [0.113, 9.359, 21.937], [6.993, 9.579, 14.045], [8.845, 9.141, 18.056], [1.58, 2.363, 23.328], [8.119, 7.612, 23.701], [9.153, 7.582, 20.126], [5.678, 7.618, 23.766], [5.126, 7.419, 17.198], [3.568, 1.793, 15.862], [9.418, 4.395, 20.112], [7.055, 4.238, 16.423], [4.242, 4.115, 22.235], [6.831, 2.366, 23.333], [5.359, 9.363, 21.944], [5.159, 0.937, 14.978], [6.661, 6.769, 15.982], [6.655, 7.476, 18.888], [2.618, 5.008, 13.174], [4.135, 4.033, 20.108], [3.552, 0.56, 20.051], [0.428, 7.612, 23.76], [2.522, 8.703, 15.834], [5.682, 0.615, 23.758], [9.494, 7.61, 22.233], [5.675, 4.115, 23.764], [7.66, 9.153, 19.597], [4.248, 0.617, 22.232], [2.867, 7.611, 23.703], [6.826, 5.864, 23.336], [5.363, 2.367, 21.943], [0.147, 4.069, 18.377], [5.356, 5.866, 21.949], [2.843, 9.196, 19.566], [2.837, 9.362, 21.747], [3.081, 5.873, 19.657], [10.416, 7.945, 18.332], [1.567, 9.323, 14.244], [1.579, 9.359, 23.328], [3.772, 2.298, 17.848], [8.089, 9.362, 21.748], [2.876, 2.455, 19.61], [0.425, 4.11, 23.762], [9.499, 0.611, 22.23], [6.829, 9.363, 23.33], [4.045, 7.643, 20.19], [6.784, 0.39, 19.779], [1.575, 5.859, 23.332], [6.843, 4.147, 19.407], [7.682, 2.16, 19.411], [0.916, 9.838, 18.91], [1.978, 2.18, 14.589], [5.403, 3.804, 17.706], [0.596, 0.519, 15.056], [8.2, 2.343, 16.163], [6.828, 7.346, 13.956], [9.071, 2.908, 17.994], [6.262, 3.027, 11.442], [9.268, 5.106, 12.985], [9.108, 4.092, 14.893], [4.117, 3.738, 15.773], [4.393, 5.777, 18.084], [8.896, 0.94, 14.589], [2.587, 5.062, 15.383], [0.857, 8.008, 16.628], [2.291, 2.814, 12.566], [6.696, 1.99, 17.68], [0.37, 8.582, 11.534], [2.907, 7.461, 12.401], [10.133, 0.796, 16.979]]}, "structure_after_r2SCAN": {"cell_angstrom": [10.5, 10.5, 29.0], "elements": "O Si O O Si O O O O O O O Si Si O O Si Si O O Si O O O O O O Si Si O Si Si O Si Si Si O Si O O O Si Si O O O O O Si Si O O Si Si O O O O O O Si O O O O Si O O O O Si O O O O Hf O O Hf O O O O O O O Hf O O O O O O Hf O O O O Hf O O O Hf Hf O O Hf Hf O O O O O O O O Hf O Hf O Hf Hf O Hf O Hf O Hf O Hf Hf O Hf O O Hf O Hf Hf O O Hf O Hf O O Tm Tm Tm Tm O O Tm O O O O Tm O Tm O Tm O O", "tags": "11101010001001110000010010011111101100010101111100010010000101001011001012222211221111222121212211221211112221111112122212222121211121212221121111111111111111111111", "positions_angstrom": [[2.483, 5.239, 10.41], [4.127, 8.169, 12.004], [0.47, 3.81, 12.232], [10.174, 3.996, 5.234], [4.89, 2.144, 11.15], [6.128, 1.006, 5.712], [5.415, 1.152, 10.016], [4.032, 7.667, 8.336], [0.287, 7.834, 7.55], [8.171, 8.088, 7.9], [2.622, -0.381, 15.596], [9.475, 1.37, 5.626], [5.433, 10.312, 6.607], [3.678, 4.505, 9.586], [9.708, 8.607, 9.892], [8.848, 2.929, 11.661], [9.619, 8.668, 8.3], [2.504, 10.096, 6.868], [2.319, 4.42, 5.613], [2.261, 8.677, 6.066], [0.765, 8.012, 6.006], [6.95, 7.021, 9.959], [1.303, 0.606, 6.495], [10.314, 9.224, 5.395], [7.422, 0.733, 12.157], [5.412, 8.695, 6.289], [7.575, 3.194, 5.536], [2.075, 5.799, 11.92], [5.657, 9.58, 14.421], [5.105, 5.197, 10.054], [8.292, 10.387, 13.214], [7.588, 2.033, 11.259], [10.222, 3.994, 9.778], [4.936, 7.294, 7.032], [6.156, 6.052, 10.947], [10.378, 2.951, 10.997], [6.409, 2.52, 7.839], [6.594, 1.3, 8.9], [6.242, 6.45, 7.479], [0.804, 1.678, 10.963], [8.523, 5.543, 8.458], [0.022, -0.202, 17.99], [10.264, 0.127, 6.279], [7.933, 1.548, 9.74], [3.738, 3.073, 10.402], [5.737, 8.472, 15.559], [7.228, 5.528, 12.045], [9.661, 9.744, 12.721], [9.132, 2.937, 5.943], [0.816, 5.0, 5.867], [6.099, 10.469, 8.089], [1.844, 7.87, 10.006], [6.217, 2.586, 6.214], [9.75, 4.507, 8.332], [0.519, 6.303, 12.071], [9.269, 3.171, 7.547], [0.504, 5.069, 7.465], [4.152, 6.164, 6.155], [0.719, 6.55, 5.302], [5.373, 7.1, 11.952], [3.755, 4.588, 6.386], [4.522, 9.045, 13.331], [2.544, 9.824, 8.46], [3.454, 4.271, 7.949], [4.034, 9.005, 10.638], [7.463, 6.754, 8.472], [4.152, 1.569, 12.421], [9.499, 5.18, 17.467], [3.888, 0.28, 6.466], [4.923, 3.544, 5.887], [3.074, 8.56, 9.329], [9.679, 10.195, 7.742], [0.892, 1.173, 18.277], [2.809, 1.506, 21.133], [0.083, 1.498, 21.328], [4.213, 6.747, 21.623], [2.841, -0.251, 23.084], [8.092, -0.251, 23.085], [8.257, 5.339, 15.806], [1.524, 6.538, 18.918], [0.077, 4.994, 21.332], [8.087, 3.248, 23.099], [3.756, 6.624, 15.103], [1.562, 3.467, 19.068], [3.564, 8.148, 17.21], [8.724, 6.526, 14.19], [9.46, 3.244, 21.624], [2.837, 3.246, 23.094], [0.402, -0.257, 23.143], [1.166, 3.886, 16.317], [2.8, 4.992, 21.136], [9.341, -0.179, 19.166], [8.05, 4.992, 21.138], [7.9, 4.819, 19.012], [8.059, 1.508, 21.138], [0.083, 8.492, 21.324], [7.12, 9.275, 13.647], [8.811, 8.123, 17.347], [1.55, 1.497, 22.716], [8.089, 6.745, 23.089], [9.104, 6.726, 19.533], [5.648, 6.752, 23.153], [5.069, 6.862, 16.774], [3.623, 1.351, 15.287], [9.324, 3.428, 19.466], [7.177, 4.108, 17.043], [4.213, 3.248, 21.623], [6.801, 1.5, 22.72], [5.329, 8.497, 21.332], [5.495, 0.605, 14.794], [6.374, 5.978, 15.42], [6.618, 6.664, 18.308], [2.674, 4.728, 13.013], [4.016, 3.236, 19.467], [3.506, -0.253, 19.451], [0.398, 6.746, 23.148], [2.426, 8.157, 15.236], [5.653, -0.252, 23.146], [9.465, 6.743, 21.62], [5.646, 3.248, 23.152], [7.711, 8.316, 18.968], [4.218, -0.25, 21.62], [2.837, 6.745, 23.091], [6.797, 4.997, 22.724], [5.334, 1.501, 21.33], [0.073, 3.176, 17.756], [5.326, 5.0, 21.337], [2.797, 8.386, 19.023], [2.807, 8.496, 21.135], [2.851, 5.055, 19.073], [10.455, 7.084, 17.748], [1.394, 8.841, 13.681], [1.549, 8.493, 22.716], [3.573, 1.676, 17.285], [8.059, 8.496, 21.136], [2.716, 1.613, 19.04], [0.395, 3.244, 23.15], [9.47, -0.256, 21.618], [6.799, 8.497, 22.718], [4.006, 6.776, 19.546], [6.795, -0.457, 19.109], [1.545, 4.992, 22.72], [6.717, 3.224, 19.325], [7.654, 1.362, 18.882], [0.898, 8.957, 18.44], [1.95, 1.796, 14.217], [5.196, 3.2, 17.633], [0.508, 0.107, 14.504], [7.588, 2.139, 15.679], [6.776, 7.074, 13.718], [8.99, 1.93, 17.297], [6.277, 2.966, 11.478], [9.262, 4.994, 12.776], [8.537, 3.859, 14.568], [4.368, 3.237, 15.404], [4.001, 5.139, 17.362], [8.736, 0.823, 14.445], [2.833, 4.66, 15.237], [1.012, 7.055, 16.071], [2.281, 2.621, 12.305], [6.417, 1.477, 17.314], [0.482, 8.41, 11.527], [2.883, 7.2, 12.293], [10.34, -0.327, 16.424]]}, "notes_on_the_results": {"known_limit": "Where our DFT code holds a lanthanide's 4f shell in the core, it uses pslibrary's PAW files with an added f projector. That projector was set by agreement with VASP, so a repeat in VASP isn't wholly independent. "}, "run_times": ["melt and quench of 2 cells with the learned potential PET-MAD, 64 runs (164 atoms): 2,026 to 4,630 s each on 4 vCPUs (AMD EPYC, Intel Xeon).", "r²SCAN relaxation in our DFT code, 127 runs (164 atoms): 117 to 1,345 s each on 16 vCPUs (AMD EPYC, Intel Xeon).", "HSE06 single point in our DFT code, 4 runs (164 atoms): 503 to 930 s each on 16 vCPUs (AMD EPYC, Intel Xeon)."]}